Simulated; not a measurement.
{"formula": "AgMnSnSe4", "space_group": "Imma", "property": "magnetic ground state among collinear orders", "method": {"name": "r²SCAN", "program": "dft", "known_error": "On metals of V to Ni other than oxides and halides in our tests, it told rightly whether a magnet has a net moment or is an antiferromagnet in 82 of 96, made strong magnets' net moments 14% too large on average, and gave moments to 13 of 22 that have no magnetic order. Its competing phases and elements may have used one too. Put on one zero, their energies agreed within 0.13 meV per atom in nine of ten, but about one magnetic run in fifty ended in another state."}, "notes": ["The moments are spins alone, and a site's is that within a sphere whose radius is about 0.4 of its atom's shortest bond.", "A label such as Se1 counts that element's sites, in the structure's order.", "The values with spin–orbit coupling rest on a further run, with no atom moved and the spins started along c. All the others leave it out.", "The polarisation is averaged over about 0.1 eV.", "Moments that are too large can reverse the polarisation's sign, as they do in iron.", "In our tests r²SCAN made most magnetic metals' net moments too large, a few by over half. A weak moment can be several times too large, and even a large one may not be real.", "Without a U, r²SCAN can turn an insulating sulfide or selenide with moments into a metal, as r²SCAN did GaV₄S₈ in our tests, though most such metals had no gap in HSE06 either."], "caution": "Some of these results are doubtful; see the notes after them.", "values": {"magnetic_order": "ferromagnetic", "kind_of_order_is_decided_in_this_method": true, "net_moment_μB_per_formula_unit": 3.95, "magnetisation_T": 0.27, "site_moments_μB": {"Ag": -0.03, "Mn": 3.98, "Se1": -0.08, "Se2": -0.04}, "spin_polarisation_at_fermi_level_percent": 80, "with_spin_orbit": {"sizes_of_spin_moments_μB": {"Mn": 3.97}, "net_spin_moment_μB_per_formula_unit": 3.93}, "without_it_on_the_same_k_points": {"sizes_of_spin_moments_μB": {"Mn": 3.97}, "net_spin_moment_μB_per_formula_unit": 3.93}, "list_of_orders": [{"order": "parallel spins", "energy_meV_per_magnetic_atom": 0}, {"order": "spins opposed in none of the Mn–Mn pairs at 3.90 Å and half at 6.77 Å", "energy_meV_per_magnetic_atom": 33}, {"order": "spins opposed in all of the Mn–Mn pairs at 3.90 Å and all at 6.77 Å", "energy_meV_per_magnetic_atom": 44}, {"order": "spins opposed in none of the Mn–Mn pairs at 3.90 Å and 3/4 at 6.77 Å", "energy_meV_per_magnetic_atom": 50}]}, "structure": {"cell": {"a": 7.796, "b": 8.001, "c": 10.918}, "sites": [["Ag", "4e", 0, 0.25, 0.6419], ["Mn", "4c", 0.25, 0.25, 0.25], ["Sn", "4a", 0, 0, 0], ["Se", "8h", 0, 0.0304, 0.2452], ["Se", "8i", 0.2399, 0.25, 0.0118]], "relaxed_in": "r²SCAN", "starting_structure": "a calculated one from the Alexandria database"}, "ground_state": {"method": "r²SCAN", "program": "dft", "energy_above_hull_meV_per_atom": 10}, "notes_on_the_results": {"notes": ["By their coarse meshes of k-points, the list's energies can be several meV off.", "This is the lowest state found from eight collinear starts. The list's distances and energies, per Mn, are from rougher runs with fewer k-points, on the structure relaxed from parallel spins. With the two compared states relaxed and with the full k-points, the best other state lies 31 meV per Mn higher. The list leaves out further states, from +81 up."]}}